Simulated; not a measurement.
{"formula": "TiPd8Zn2", "space_group": "C2/m", "property": "relaxed structure and formation energy", "method": {"name": "r²SCAN", "program": "dft", "known_error": "On alloys and other crystals with few anions or none in our tests, it missed measured formation enthalpies by 0.05 eV per atom and volumes by 1.5% on average. Its competing phases and elements may have used any of our builds. Put on one zero, their energies agreed within 0.13 meV per atom in nine of ten, but about one magnetic run in fifty ended in another state."}, "notes": ["A learned potential took the relaxation's first steps, and DFT finished it. No distortion of lower symmetry was looked for, except any that an order of spins or orbitals brings, so the crystal may be unstable against one.", "The hull is built from a list of measured and predicted phases of these elements, in the same method. Most of those were relaxed by a learned potential and then loosely by DFT, which in a few left the potential's cell as it was.", "In our tests the cohesive energies of 22 transition metals missed by 0.4 eV per atom on average, and a compound carries its elements' errors in proportion.", "The states at the Fermi level are averaged over about 0.1 eV.", "A label such as Pd1 counts that element's sites, in the structure's order.", "The formation energy is relative to ω-Ti (lower in r²SCAN than its usual form), fcc Pd (ferromagnetic in r²SCAN, unlike the real metal; the moments lower that metal by about 10 meV per Pd atom) and hcp Zn.", "Our list of phases has no other structure of this formula, so none was compared."], "values": {"formation_energy_eV_per_atom": -0.464, "energy_above_hull_meV_per_atom": 52, "cohesive_energy_eV_per_atom": 4.14, "band_gap_eV": 0.0, "states_at_fermi_level_per_eV_per_atom": 0.56, "unenhanced_sommerfeld_coefficient_mJ_per_K2_per_mol_of_atoms": 1.32, "density_g_per_cm3": 10.64, "volume_Å3_per_atom": 14.62, "magnetic_order": "none", "dimensions_of_bonding": 3, "is_polar": false, "nearest_neighbours_Å": {"Pd–Zn": 2.59, "Ti–Pd": 2.64}, "neighbours": {"Ti": "12 Pd at 2.64 to 2.79 Å [cuboctahedron]", "Pd1": "3 Zn (2 at 2.66 and 1 at 2.72 Å), 1 Ti at 2.73 Å and 8 Pd at 2.74 to 2.89 Å [cuboctahedron]", "Pd2": "3 Zn (1 at 2.59 and 2 at 2.79 Å), 1 Ti at 2.64 Å and 8 Pd (3 at 2.74, 4 at 2.75 and 1 at 2.76 Å) [cuboctahedron]", "Pd3": "3 Zn (1 at 2.67 and 2 at 2.72 Å), 7 Pd at 2.71 to 2.76 Å and 2 Ti at 2.79 Å [cuboctahedron]", "Pd4": "1 Zn at 2.67 Å, 9 Pd at 2.71 to 2.85 Å and 2 Ti at 2.76 Å [cuboctahedron]", "Zn": "10 Pd at 2.59 to 2.79 Å and 2 Zn at 2.92 Å [cuboctahedron]"}, "shortest_distances_of_other_pairs_Å": {"Ti–Zn": 3.8, "Ti–Ti": 3.99}, "lowest_mixture_of_other_formulas": [{"formula": "Pd2Zn", "space_group": "Pnma", "share_of_atoms": 0.455, "formation_energy_eV_per_atom": -0.48, "structure_is_from": "the Materials Project"}, {"formula": "Ti2Pd9Zn", "space_group": "P4/mmm", "share_of_atoms": 0.364, "formation_energy_eV_per_atom": -0.574, "structure_is_from": "Alexandria"}, {"formula": "TiPd5", "space_group": "Cmmm", "share_of_atoms": 0.182, "formation_energy_eV_per_atom": -0.491, "structure_is_by_analogy": true}], "energy_above_that_mixture_meV_per_atom": 52}, "structure": {"cell": {"a": 13.756, "b": 3.989, "c": 6.132, "beta": 107.12}, "sites": [["Ti", "2a", 0, 0, 0], ["Pd", "4i", 0.0978, 0, 0.4569], ["Pd", "4i", 0.1793, 0, 0.9225], ["Pd", "4i", 0.3589, 0, 0.8076], ["Pd", "4i", 0.4571, 0, 0.2693], ["Zn", "4i", 0.2776, 0, 0.3543]], "relaxed_in": "r²SCAN", "before_relaxation": {"source": "a calculated one from the Alexandria database", "space_group": "C2/m", "cell": {"a": 13.905, "b": 4.028, "c": 6.195, "beta": 107.25}, "sites": [["Ti", "2a", 0, 0, 0], ["Pd", "4i", 0.0971, 0, 0.4562], ["Pd", "4i", 0.1793, 0, 0.922], ["Pd", "4i", 0.3595, 0, 0.8083], ["Pd", "4i", 0.4571, 0, 0.2691], ["Zn", "4i", 0.2776, 0, 0.3537]]}}, "notes_on_the_results": {"notes": ["No lower state came from starting with parallel or opposed spins."]}, "run_times": {"relaxation_and_ground_state": ["The learned potential PET-MAD, first guess at the structure, which DFT may not use (11 atoms): 11 s on 4 vCPUs (Intel Xeon).", "r²SCAN single point, 5 runs (11 atoms): from 13 s (225 k-points, light settings) to 23 s (72 k-points, spin-polarised) on 4 vCPUs (AMD EPYC), summing to 94 s.", "r²SCAN single point, 8 runs: from 10 s (11 atoms, 225 k-points, spin-polarised, light settings) to 37 s (22 atoms, 144 k-points, spin-polarised, light settings) on 16 vCPUs (AMD EPYC), summing to 2.5 min.", "r²SCAN relaxation (11 atoms, 240 k-points, 5 steps): 13 s on 16 vCPUs (AMD EPYC).", "r²SCAN single point with band energies (11 atoms, 336 k-points, bands at 404 k-points): 24 s on 16 vCPUs (AMD EPYC).", "Together these used 57 vCPU-minutes."]}}